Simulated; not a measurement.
{"material": "amorphous SiO₂/largely crystalline HfO₂ with an oxide layer of 75% Sc and 25% Ag", "family": "dipole layers between amorphous silica and largely crystalline hafnia", "design": {"dopant": "Sc", "codopant": "Ag", "share": 25}, "added_cations_1e14_per_cm2": {"Ag": 1.81, "Sc": 5.44}, "method": "Learned potentials made this structure. NEP89 quenched the two films, and PET-MAD relaxed them, and then, with every mass set to 25 u, melted the middle of the stack at 5000 K, held it at 3200 K for 4.5 ps, cooled it to 1400 K in 9 ps and then to 100 K, and relaxed it. r²SCAN at 500 eV (PAW, Γ point, dipole correction) then relaxed it for up to 12 steps, towards 0.12 eV/Å. Atoms tagged 0 stayed where the potentials put them, and those tagged 2 moved as one body. The undoped stacks' and crystalline oxides' values were calculated beforehand in the DFT code, with the same PAW files. A threshold shift is the vacuum step of a blank, which is the same stack with a layer of HfO₂, less this stack's.", "check_against_measurements": "This method missed its check: for six elements, differences between mean shifts were 0.32 V off, where 0.25 was allowed and predicting no change gives 0.44. That supports a large change's direction, and not its size. The other quantities are unchecked. No measured shift was compared for Ag. Measured with Sc alone, in other stacks: −0.05 V for a whole film of its oxide, with fixed charge taken out (Adachi et al., ECS Transactions 11(4), 157, 2007).", "limits": "There is no silicon channel, gate metal or fixed charge, and the layer was put at the interface by hand. The potentials have no explicit long-range electrostatics. PET-MAD's energies favour large dipoles more than r²SCAN's do, so it probably exaggerates differences between layers. The slab's free faces can set its gap. The melt's height is fixed by an assumed volume for each oxide, which the added thickness mostly repeats.", "note": "This is one small glass. Its step scatters from glass to glass by 0.6 to 1.2 V, depending on the layer, so only the mean of many is a prediction. A state's shares are as the DFT code divides it among the atoms, and another division would give other shares.", "zero_of_the_shifts": "The blank only adds HfO₂ to HfO₂, which should shift nothing, yet its vacuum step lies 0.26 ± 0.05 V from that of the stack with no layer, for an unknown cause. So the zero of these shifts is unsure by about that much, and those from the blank were mostly more negative than the measured ones.", "threshold_shift_of_all_cells_V": {"mean": -0.388, "standard_error": 0.074, "cells": 125, "mean_from_the_stack_with_no_layer": -0.122}, "r2SCAN": {"vacuum_step_hafnia_less_silica_eV": -1.333, "slab_gap_eV": 3.411, "highest_filled_state_shares": {"Si": 0.01, "O": 0.42, "Hf": 0.01, "Sc": 0.02, "Ag": 0.55}, "lowest_empty_state_shares": {"Si": 0.0, "O": 0.4, "Hf": 0.6, "Sc": 0.0, "Ag": 0.0}, "threshold_shift_V": -0.462, "largest_force_left_eV_per_angstrom": 0.075, "dopants": {"Ag": {"effective_coordination_number": 4.7, "oxygen_bond_angstrom": 2.456, "share_of_its_oxygens_on_Si": 0.91, "share_of_its_oxygens_on_Hf": 0.09}, "Sc": {"effective_coordination_number": 4.46, "oxygen_bond_angstrom": 2.039, "share_of_its_oxygens_on_Si": 0.45, "share_of_its_oxygens_on_Hf": 0.5}}, "Si_O_Si_bridges": 42, "oxygens_on_one_Si": 12, "O_O_bonds": 0}, "structure_from_the_learned_potentials": {"cell_angstrom": [10.5, 10.5, 29.0], "elements": "Si O O Si O O Si O O O O O O O O O O O Si Si O Si O O O O Si Si O O Si O O Si Si O Si O Si Si O O O O Si Si O O O O O O O Si Si O O O Si Si Si O O Si O O O Si O O O Si O O O O Hf O O O O Hf O O O O Hf O O O O O O Hf O Hf O O Hf O O O O Hf Hf Hf Hf Hf O Hf Hf Hf Hf O Hf Hf Hf O Hf O O O O Hf O Hf O O O O O O O O O O Hf O O Hf O Hf O O O Sc Sc O O Ag Sc O O O O O O Sc Sc Sc O Ag", "tags": "001001101000110110010000100110111011001001111000011011011100100101110101111211211112112222121222212212221121211121221122111221112212122211222112111111111111111111", "positions_angstrom": [[9.808, 4.388, 6.198], [6.827, 3.411, 7.992], [2.046, 4.812, 15.485], [0.954, 9.727, 6.646], [6.502, 7.398, 5.65], [4.808, 6.786, 10.15], [2.954, 4.515, 9.421], [2.878, 5.903, 8.554], [8.51, 7.967, 9.908], [0.759, 0.532, 5.66], [5.803, 4.938, 6.202], [9.678, 7.114, 7.653], [4.956, 6.079, 12.743], [4.225, 1.21, 11.822], [9.866, 4.404, 7.813], [2.969, 8.364, 9.27], [9.051, 1.489, 12.685], [4.779, 7.23, 7.487], [6.358, 0.833, 6.634], [8.248, 0.129, 12.742], [8.28, 4.0, 5.804], [10.03, 7.358, 6.09], [0.396, 3.266, 5.705], [7.738, 0.859, 7.532], [6.771, 4.54, 10.207], [0.888, 8.255, 5.964], [6.811, 3.658, 6.395], [9.487, 9.142, 10.469], [2.494, 9.882, 11.392], [4.859, 0.7, 7.35], [10.27, 4.26, 9.344], [2.653, 7.239, 11.604], [1.208, 1.588, 14.158], [3.263, 0.778, 7.784], [5.894, 3.463, 9.312], [3.352, 4.803, 10.992], [3.914, 7.117, 8.83], [10.159, 9.804, 7.668], [5.784, 1.608, 11.738], [6.037, 6.415, 6.845], [4.265, 3.652, 8.811], [8.177, 4.953, 12.348], [6.758, 0.358, 12.081], [1.382, 4.018, 9.435], [4.01, 6.252, 11.498], [0.844, 1.93, 6.51], [7.196, 6.24, 8.003], [6.655, 10.052, 5.652], [10.175, 5.834, 5.524], [1.703, 1.924, 11.342], [9.471, 5.566, 10.056], [2.39, 1.992, 7.073], [0.516, 8.513, 10.442], [2.866, 0.909, 10.98], [7.415, 8.677, 6.047], [9.067, 9.361, 12.014], [9.308, 3.279, 10.303], [3.198, 0.932, 9.379], [9.21, 0.554, 8.179], [8.287, 7.394, 8.422], [8.294, 4.564, 10.822], [6.299, 2.237, 5.789], [8.869, 8.301, 5.402], [2.148, 8.504, 10.675], [10.222, 1.77, 7.71], [6.014, 2.118, 10.204], [8.195, 9.941, 14.212], [5.733, 2.815, 14.455], [7.6, 8.695, 7.689], [9.173, 0.092, 9.747], [2.43, 9.941, 7.314], [0.599, 5.125, 14.704], [0.231, 6.699, 14.396], [7.968, 10.28, 18.121], [6.161, 5.26, 19.872], [6.211, 9.033, 23.586], [6.125, 3.916, 17.976], [2.734, 5.871, 19.97], [2.713, 9.036, 23.588], [1.105, 2.695, 17.262], [9.746, 5.326, 20.026], [9.865, 9.352, 18.244], [0.857, 0.265, 18.006], [4.458, 6.63, 21.584], [1.107, 5.25, 17.97], [2.774, 10.445, 16.259], [4.456, 2.632, 23.16], [9.71, 6.594, 23.545], [0.96, 9.355, 21.775], [2.71, 3.781, 23.598], [6.235, 4.213, 15.094], [6.207, 1.34, 23.531], [6.112, 2.707, 19.607], [2.71, 10.47, 22.055], [0.952, 1.385, 21.575], [6.212, 10.471, 22.058], [4.456, 1.38, 21.574], [6.536, 7.581, 18.94], [9.711, 10.474, 22.061], [9.711, 9.038, 23.593], [7.527, 2.411, 17.576], [4.461, 9.353, 21.769], [7.96, 1.384, 21.579], [4.462, 7.886, 23.165], [0.915, 1.734, 19.42], [7.908, 1.425, 19.415], [0.957, 2.632, 23.165], [2.577, 4.162, 17.276], [6.205, 3.781, 23.588], [0.833, 6.495, 19.423], [8.011, 6.22, 19.406], [9.431, 3.344, 17.13], [7.963, 7.887, 23.166], [4.126, 8.293, 18.523], [6.208, 5.221, 22.064], [2.708, 5.222, 22.07], [4.556, 6.528, 19.384], [2.607, 2.897, 19.398], [0.96, 7.889, 23.17], [9.708, 1.342, 23.536], [9.548, 9.128, 16.324], [2.641, 0.289, 19.898], [9.484, 1.591, 16.157], [9.71, 5.224, 22.071], [7.963, 6.633, 21.583], [2.675, 9.687, 18.116], [9.696, 0.206, 19.947], [6.255, 0.138, 19.963], [7.961, 4.107, 21.778], [7.964, 9.355, 21.773], [4.411, 5.251, 17.841], [2.71, 6.594, 23.541], [9.413, 7.622, 19.076], [2.706, 1.339, 23.526], [0.959, 4.108, 21.783], [6.213, 6.591, 23.536], [6.008, 9.406, 18.324], [1.276, 8.266, 18.496], [4.455, 4.104, 21.773], [7.958, 2.635, 23.165], [9.707, 3.784, 23.597], [4.282, 1.793, 19.5], [9.908, 4.473, 15.608], [0.956, 6.635, 21.587], [4.462, 2.722, 17.479], [6.733, 5.585, 13.639], [0.296, 2.394, 12.683], [9.636, 2.65, 19.142], [6.005, 2.823, 12.822], [2.962, 3.508, 13.218], [9.179, 8.055, 14.601], [6.025, 9.853, 16.417], [4.186, 2.423, 14.777], [7.952, 4.924, 17.86], [4.46, 0.315, 18.163], [0.695, 4.347, 13.254], [7.652, 6.997, 14.516], [0.965, 1.081, 15.919], [4.613, 0.927, 16.126], [7.862, 0.342, 15.972], [6.459, 1.547, 15.156], [0.114, 6.335, 12.037]]}, "structure_after_r2SCAN": {"cell_angstrom": [10.5, 10.5, 29.0], "elements": "Si O O Si O O Si O O O O O O O O O O O Si Si O Si O O O O Si Si O O Si O O Si Si O Si O Si Si O O O O Si Si O O O O O O O Si Si O O O Si Si Si O O Si O O O Si O O O Si O O O O Hf O O O O Hf O O O O Hf O O O O O O Hf O Hf O O Hf O O O O Hf Hf Hf Hf Hf O Hf Hf Hf Hf O Hf Hf Hf O Hf O O O O Hf O Hf O O O O O O O O O O Hf O O Hf O Hf O O O Sc Sc O O Ag Sc O O O O O O Sc Sc Sc O Ag", "tags": "001001101000110110010000100110111011001001111000011011011100100101110101111211211112112222121222212212221121211121221122111221112212122211222112111111111111111111", "positions_angstrom": [[9.808, 4.388, 6.198], [6.827, 3.411, 7.992], [1.702, 4.725, 15.382], [0.954, 9.727, 6.646], [6.502, 7.398, 5.65], [4.797, 6.776, 10.156], [2.942, 4.512, 9.408], [2.878, 5.903, 8.554], [8.5, 7.973, 9.906], [0.759, 0.532, 5.66], [5.803, 4.938, 6.202], [9.678, 7.114, 7.653], [4.908, 6.03, 12.757], [4.138, 1.264, 11.78], [9.866, 4.404, 7.813], [2.963, 8.36, 9.266], [8.866, 1.456, 12.669], [4.779, 7.23, 7.487], [6.358, 0.833, 6.634], [8.089, 0.084, 12.67], [8.28, 4.0, 5.804], [10.03, 7.358, 6.09], [0.396, 3.266, 5.705], [7.738, 0.859, 7.532], [6.751, 4.535, 10.209], [0.888, 8.255, 5.964], [6.811, 3.658, 6.395], [9.479, 9.145, 10.458], [2.48, 9.874, 11.394], [4.859, 0.7, 7.35], [10.249, 4.27, 9.352], [2.643, 7.243, 11.605], [0.956, 1.602, 14.056], [3.263, 0.778, 7.784], [5.886, 3.471, 9.3], [3.326, 4.803, 10.98], [3.914, 7.117, 8.83], [10.159, 9.804, 7.668], [5.701, 1.616, 11.676], [6.037, 6.415, 6.845], [4.265, 3.652, 8.811], [8.108, 4.98, 12.353], [6.629, 0.322, 11.959], [1.362, 4.042, 9.432], [3.989, 6.241, 11.496], [0.844, 1.93, 6.51], [7.196, 6.24, 8.003], [6.655, 10.052, 5.652], [10.175, 5.834, 5.524], [1.572, 1.872, 11.246], [9.422, 5.576, 10.033], [2.39, 1.992, 7.073], [0.507, 8.516, 10.431], [2.791, 0.908, 10.952], [7.415, 8.677, 6.047], [9.022, 9.362, 11.991], [9.308, 3.296, 10.348], [3.185, 0.92, 9.37], [9.21, 0.554, 8.179], [8.287, 7.394, 8.422], [8.267, 4.587, 10.833], [6.299, 2.237, 5.789], [8.869, 8.301, 5.402], [2.143, 8.501, 10.667], [10.222, 1.77, 7.71], [5.985, 2.114, 10.161], [7.896, 9.831, 14.084], [5.446, 2.7, 14.359], [7.6, 8.695, 7.689], [9.176, 0.1, 9.746], [2.43, 9.941, 7.314], [0.29, 5.038, 14.559], [-0.042, 6.629, 14.309], [7.569, 10.127, 17.914], [5.745, 5.153, 19.676], [5.781, 8.924, 23.355], [5.732, 3.767, 17.561], [2.311, 5.706, 19.704], [2.283, 8.927, 23.357], [0.719, 2.52, 17.067], [9.302, 5.195, 19.812], [9.484, 9.224, 18.083], [0.477, 0.133, 17.811], [4.027, 6.522, 21.352], [0.584, 5.017, 17.787], [2.364, 10.254, 16.033], [4.026, 2.524, 22.929], [9.279, 6.486, 23.314], [0.529, 9.246, 21.543], [2.279, 3.672, 23.366], [5.956, 4.021, 15.185], [5.777, 1.231, 23.299], [5.723, 2.599, 19.292], [2.28, 10.361, 21.823], [0.522, 1.276, 21.344], [5.781, 10.362, 21.826], [4.025, 1.271, 21.343], [6.114, 7.428, 18.675], [9.28, 10.366, 21.829], [9.281, 8.929, 23.361], [7.161, 2.236, 17.312], [4.03, 9.244, 21.538], [7.53, 1.275, 21.347], [4.031, 7.778, 22.933], [0.529, 1.608, 19.195], [7.486, 1.319, 19.171], [0.527, 2.524, 22.934], [2.177, 4.004, 17.163], [5.774, 3.673, 23.356], [0.393, 6.335, 19.189], [7.574, 6.066, 19.164], [9.096, 3.234, 16.919], [7.532, 7.778, 22.934], [3.722, 8.158, 18.319], [5.778, 5.112, 21.832], [2.278, 5.113, 21.839], [4.155, 6.378, 19.149], [2.226, 2.77, 19.187], [0.53, 7.78, 22.938], [9.277, 1.233, 23.304], [9.34, 9.14, 16.124], [2.247, 0.163, 19.675], [9.11, 1.502, 15.926], [9.279, 5.116, 21.84], [7.533, 6.524, 21.351], [2.271, 9.536, 17.905], [9.286, 0.071, 19.728], [5.807, 0.035, 19.722], [7.53, 3.998, 21.546], [7.533, 9.247, 21.541], [4.023, 5.106, 17.604], [2.28, 6.485, 23.31], [8.989, 7.436, 18.749], [2.275, 1.231, 23.294], [0.528, 3.999, 21.551], [5.782, 6.482, 23.304], [5.591, 9.26, 18.092], [0.867, 8.127, 18.33], [4.025, 3.995, 21.541], [7.528, 2.526, 22.933], [9.277, 3.675, 23.366], [3.919, 1.654, 19.251], [9.553, 4.349, 15.364], [0.525, 6.527, 21.356], [4.017, 2.565, 17.228], [6.626, 5.439, 13.686], [0.11, 2.371, 12.53], [9.23, 2.508, 18.927], [5.91, 2.838, 12.778], [2.737, 3.602, 13.143], [8.928, 7.99, 14.497], [5.622, 9.704, 16.198], [3.885, 2.357, 14.562], [7.555, 4.767, 17.621], [4.047, 0.177, 17.904], [0.474, 4.334, 13.08], [7.42, 6.885, 14.587], [0.534, 0.868, 15.708], [4.177, 0.738, 15.863], [7.495, 0.248, 15.839], [6.081, 1.357, 14.964], [0.11, 6.424, 11.975]]}, "run_times": ["melt and quench of 2 cells with the learned potential PET-MAD, 64 runs (162 atoms): 1,986 to 4,595 s each on 4 vCPUs (AMD EPYC, Intel Xeon).", "r²SCAN relaxation, 125 runs (162 atoms): 136 to 668 s each on 16 vCPUs (AMD EPYC, Intel Xeon).", "HSE06 single point, 4 runs (162 atoms): 524 to 683 s each on 16 vCPUs (AMD EPYC)."]}